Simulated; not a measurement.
{"title": "BH₃(g) + Cl* → BH₂* + HCl(g), at a surface Ge atom on Cl-covered Ge(001)-2×1", "sort": "exchange with a surface group", "process": "epitaxy on Ge from the vapour, or its doping, pretreatment or contamination", "equation": "BH₃(g) + Cl* → BH₂* + HCl(g)", "surface": "Cl-covered Ge(001)-2×1: rows of dimers, eight to a cell. Each dangling bond bears Cl. The site is a surface Ge atom. In the equation, * marks a group on the surface.", "molecules": ["borane"], "series": [{"series": "exchange with a surface group, as the reaction changes (crystal: Ge; face: (001)-2×1; cover of the other sites: Cl; at a surface Ge atom)", "what_changes": "the reaction", "here": "BH₃(g) + Cl* → BH₂* + HCl(g)"}, {"series": "exchange with a surface group, as the crystal changes (reaction: BH₃(g) + Cl* → BH₂* + HCl(g); face: (001)-2×1; cover of the other sites: Cl)", "what_changes": "the crystal", "here": "Ge, at a surface Ge atom"}, {"series": "exchange with a surface group, as the face changes (reaction: BH₃(g) + Cl* → BH₂* + HCl(g); crystal: Ge; cover of the other sites: Cl; at a surface Ge atom)", "what_changes": "the face", "here": "(001)-2×1"}, {"series": "exchange with a surface group, as the site's atoms change (reaction: BH₃(g) + Cl* → BH₂* + HCl(g); crystal: Ge; face: (001)-2×1; cover of the other sites: Cl)", "what_changes": "the site's atoms", "here": "at a surface Ge atom"}], "method": {"slab": "The slab has 7 atomic layers, and was built at the bulk's r²SCAN+rVV10 lattice constants. Its lowest two layers are held, as is the underside's ending of H. The top's reconstruction and cover were chosen, and weren't tested against others. For this record DFT relaxed all but the 64 held atoms of the slab's 160 (Ge₁₁₂H₃₂Cl₁₆), in a periodic cell of 16.00 by 16.00 Å at 90° (2.56 nm²) that is 25 Å high.", "dft": "Plane-wave PAW DFT in our DFT code, with a cutoff of 510 eV (around which the plane waves fade out), the single k-point (0.25, 0.25), Gaussian smearing of 0.02 eV and a dipole correction. Each gas is one molecule in a box, at the same cutoff. Structures were converged on r²SCAN+rVV10's own forces, to 0.03 eV/Å unless a doubt says otherwise, by our optimiser, in which a learned potential only chooses the next point. Each energy is then a single point with a search for lower electronic states, magnetic ones included. The values in HSE06-D3(BJ), rev-vdW-DF2, RPBE and ωB97M-V are such single points on r²SCAN+rVV10's structures, and not those methods' own minima or saddles. RPBE has no dispersion term, so can put a state that dispersion binds, as it does a large adsorbed molecule, far too high.", "search": "Paths were searched with the potential PET-MAD (PET-MAD-S 1.6, learned from r²SCAN without spin), with D3(BJ) added. From 1 choice of reacting atoms it relaxed 336 poses with the bonds half made, tried to climb from 51 of them to saddles, and drove the bonds from 78 other starts, and found 1 path. One of the lowest paths was then tried in DFT. A path, or another reaction altogether, may exist.", "zero_point_terms": "They are harmonic, from the vibrations of 9 atoms at and around the reacting bonds, with all the others held. Each is for r²SCAN+rVV10's own states, and needn't suit a method whose value is between others. ", "warnings": "The optimiser's points go through the program's interface for dynamics, which can warn of a trajectory's energy whenever the search jumps to an unrelated structure. A real change of electronic state at a given structure shows against its single point, and is then listed as a doubt."}, "known_errors": ["This sort of step hasn't been checked against measurements. Where 17 of our saddles' energies from the gas were set against experiments, mostly for small molecules on silicon and metals, r²SCAN+rVV10 was off by 0.38 eV on average (70% of their mean size), and too low in 16. On the same structures the error was 0.30 eV (55%) in rev-vdW-DF2, 0.28 eV (51%) in RPBE.", "In 94 random steps of this kind, a second search with two to four times the tries found a path more than 0.1 eV lower, or one with no barrier, in 6, where barriers averaged 1.0 eV. Six slower ones hadn't ended, and neither search can find a mechanism that wasn't among its routes.", "On our structures, mostly of non-metals, VASP's single points repeated 133 of r²SCAN+rVV10's barriers to 0.008 eV on average (1% of their mean size), and 159 reaction energies to 0.012 eV (1%). A finer k-mesh moved such values by under 0.01 eV on average (under 1%), and by 0.17 eV at most.", "Energies are electronic ones, extrapolated to no smearing, with no zero-point, thermal or entropy terms and no spin–orbit coupling. They hold for this slab and coverage, and the slab's size wasn't varied for this case."], "reacting_bonds": {"where_the_product's_search_began": "the two bonds swap partners", "bonds_to_form": ["B161–Ge11", "H162–Cl159"], "bonds_to_break": ["B161–H162", "Ge11–Cl159"]}, "outcome": "No path for this step was found, so the barrier is unknown. One search ended thus: “It reacted in another way first.” The product is the lowest that a separate search with the potential found, relaxed by DFT.", "values": [{"quantity": "barrier", "definition": "No path was found.", "eV": null}, {"quantity": "adsorption energy", "definition": "The energy of the adsorbed complex less that of the reactants apart. It's negative where the gas binds, before it reacts. Only places near the reacting sites were searched.", "eV": {"r²SCAN+rVV10": -0.5, "HSE06-D3(BJ)": -0.49, "rev-vdW-DF2": -0.45, "RPBE": 0.19, "ωB97M-V": -0.47}, "agreement": "The slab's 4 methods with dispersion agree on the sign, and span 0.05 eV, or 10% of r²SCAN+rVV10's value. RPBE, without dispersion, has the opposite sign to r²SCAN+rVV10.", "zero_point_term_to_add_eV": {"r²SCAN+rVV10": 0.12}}, {"quantity": "reaction energy", "definition": "The energy of the products apart less that of the reactants apart. It's negative where the step releases energy.", "eV": {"r²SCAN+rVV10": 0.24, "HSE06-D3(BJ)": 0.22, "rev-vdW-DF2": 0.1, "RPBE": 0.16, "ωB97M-V": 0.37}, "agreement": "The slab's 4 methods with dispersion agree on the sign, and span 0.27 eV, or 112% of r²SCAN+rVV10's value. RPBE, without dispersion, has the same sign as r²SCAN+rVV10.", "zero_point_term_to_add_eV": {"r²SCAN+rVV10": 0.03}}], "states": {"about": "All of these are r²SCAN+rVV10's, unless a key names another method. An atom's number is its place in the cell, and a bonded neighbour is any atom within about 1.3 times the sum of the covalent radii, which at a saddle can be a mere contact. Energies count from the surface before the step, with any arriving gas far away. Stiff vibrations are the harmonic ones above 1300 cm⁻¹, of the atoms around the reacting bonds alone. Bader's charges are left out where their basins were doubtful, and on a slab with covalent bonds between like atoms, where their signs can mislead. Löwdin's are on another scale, and are too positive by the electrons that their orbitals miss, as their mean shows. A slab's gap and edges are those of the whole thin slab at its k-points, surface states and underside included, so they aren't the material's own. Those points omit Γ, so they can overstate even the slab's gap, and serve only to compare states. Where a molecule has no bound empty level, its LUMO is a state of its box. The dipole is the whole cell's, and is positive where its positive end is on top.", "in_order": [{"state": "the surface before the step", "is": "a minimum", "lengths_Å": {"Ge11–Cl159": 2.15}, "bonded_neighbours_Å": {"Ge11": "Cl159 2.15, Ge23 2.45, Ge27 2.45, Ge12 2.52", "Cl159": "Ge11 2.15"}, "loewdin_charges_e": {"Ge11": 0.32, "Cl159": -0.19, "mean of all atoms": 0.03}, "gap_eV": {"r²SCAN+rVV10": 1.75, "HSE06-D3(BJ)": 2.15}, "band_edges_from_the_vacuum_eV": {"r²SCAN+rVV10": {"highest_filled": -6.6, "lowest_empty": -4.85}, "HSE06-D3(BJ)": {"highest_filled": -6.86, "lowest_empty": -4.71}}, "dipole_e_Å": -2.05}, {"state": "the arriving gas", "is": "a molecule of BH₃", "lengths_Å": {"B161–H162": 1.19}, "stiff_vibrations_per_cm": [2560, 2691, 2692], "bonded_neighbours_Å": {"B161": "H163 1.19, H164 1.19, H162 1.19", "H162": "B161 1.19"}, "loewdin_charges_e": {"B161": 0.02, "H162": 0.06, "mean of all atoms": 0.05}, "homo_lumo_gap_eV": {"r²SCAN+rVV10": 6.27, "HSE06-D3(BJ)": 7.17}}, {"state": "the adsorbed complex", "is": "a minimum off the path, the lowest that was found with the gas whole, which may lie at another site", "energy_eV": -0.5, "lengths_Å": {"B161–H162": 1.21, "B161–Cl159": 2.11, "B161–Cl154": 2.95}, "stiff_vibrations_per_cm": [2457, 2507, 2643], "bonded_neighbours_Å": {"Cl154": "Ge10 2.14", "Cl159": "B161 2.11, Ge11 2.20", "B161": "H163 1.19, H164 1.21, H162 1.21, Cl159 2.11", "H162": "B161 1.21"}, "loewdin_charges_e": {"Cl154": -0.14, "Cl159": 0.05, "B161": -0.33, "H162": 0.0, "mean of all atoms": 0.03}, "gap_eV": {"r²SCAN+rVV10": 1.75, "HSE06-D3(BJ)": 2.16}, "dipole_e_Å": -2.07, "other_bonds_since_the_reactants": "Cl159–B161 formed"}, {"state": "the surface after the step", "is": "a minimum", "lengths_Å": {"B161–Ge11": 2.11}, "stiff_vibrations_per_cm": [2576, 2675], "bonded_neighbours_Å": {"Ge11": "B161 2.11, Ge23 2.44, Ge27 2.49, Ge12 2.52", "B161": "H164 1.19, H163 1.19, Cl151 2.05, Ge11 2.11"}, "loewdin_charges_e": {"Ge11": 0.17, "B161": -0.32, "mean of all atoms": 0.03}, "gap_eV": {"r²SCAN+rVV10": 1.7, "HSE06-D3(BJ)": 2.1}, "band_edges_from_the_vacuum_eV": {"r²SCAN+rVV10": {"highest_filled": -6.53, "lowest_empty": -4.83}, "HSE06-D3(BJ)": {"highest_filled": -6.79, "lowest_empty": -4.68}}, "dipole_e_Å": -1.95, "other_bonds_since_the_reactants": "Cl151–B161 formed"}, {"state": "the leaving gas", "is": "a molecule of HCl", "lengths_Å": {"H162–Cl159": 1.28}, "stiff_vibrations_per_cm": [2974], "bonded_neighbours_Å": {"Cl159": "H162 1.28", "H162": "Cl159 1.28"}, "loewdin_charges_e": {"Cl159": -0.19, "H162": 0.28, "mean of all atoms": 0.05}, "homo_lumo_gap_eV": {"r²SCAN+rVV10": 7.77, "HSE06-D3(BJ)": 8.29}}]}, "structures": {"about": "Positions in Å of the reacting groups and the atoms that hold them, with the vacuum along +z. The slab is periodic in its plane, so two bonded atoms may be printed a cell apart. The minima and saddles are r²SCAN+rVV10's.", "the surface before the step": "Ge11 8.74 8.00 15.33; Ge12 11.26 8.00 15.34; Ge23 8.09 6.00 14.08; Ge27 8.09 10.00 14.08; Cl151 8.00 4.00 17.35; Cl159 8.00 8.00 17.35", "the surface after the step": "Ge11 8.67 7.85 15.51; Ge12 11.18 7.98 15.34; Ge23 8.15 6.11 13.88; Ge27 8.09 9.88 14.18; Cl151 8.23 5.01 17.28; B161 7.82 7.02 17.25; H163 6.63 7.05 17.14; H164 8.36 7.35 18.25"}, "run_times": ["relaxations with the learned potential PET-MAD and D3(BJ) (160 atoms): 22 s on 8 vCPUs (AMD EPYC).", "search for the step's paths with the learned potential PET-MAD and D3(BJ), 2 runs (164 atoms): 5,214 to 26,123 s each on 16 vCPUs (AMD EPYC, Intel Xeon).", "search for the lowest product with the learned potential PET-MAD and D3(BJ) (164 atoms): 277 s on 16 vCPUs (Intel Xeon).", "r²SCAN+rVV10 relaxation in our DFT code, with the learned potential PET-MAD choosing the steps, 4 runs (160 to 164 atoms): 191 to 384 s each on 16 vCPUs (AMD EPYC, Intel Xeon).", "r²SCAN+rVV10 single point in our DFT code, with a search for lower electronic states, 4 runs (160 to 164 atoms): 251 to 511 s each on 16 vCPUs (AMD EPYC, AMD EPYC 9755, Intel Xeon, Intel Xeon 6975P-C).", "r²SCAN+rVV10 relaxation of a molecule in our DFT code, with the learned potential PET-MAD choosing the steps, 2 runs (2 to 4 atoms): 18 to 23 s each on 8 vCPUs (AMD EPYC, Intel Xeon).", "r²SCAN+rVV10 single point of a molecule in our DFT code, with a search for lower electronic states, 2 runs (2 to 4 atoms): 16 to 20 s each on 8 vCPUs (AMD EPYC).", "rev-vdW-DF2 single point of a molecule in our DFT code, with a search for lower electronic states, 2 runs (2 to 4 atoms): 9 to 15 s each on 8 vCPUs (AMD EPYC).", "RPBE single point of a molecule in our DFT code, with a search for lower electronic states, 2 runs (2 to 4 atoms): 6 to 9 s each on 8 vCPUs (AMD EPYC).", "HSE06-D3(BJ) single point of a molecule in our DFT code, with a search for lower electronic states, 2 runs (2 to 4 atoms): 12 to 15 s each on 8 vCPUs (AMD EPYC).", "ωB97M-V single point of a molecule in our DFT code, with a search for lower electronic states, 2 runs (2 to 4 atoms): 25 to 38 s each on 8 vCPUs (AMD EPYC).", "rev-vdW-DF2 single point in our DFT code, with a search for lower electronic states, 3 runs (160 to 164 atoms): 180 to 377 s each on 16 vCPUs (AMD EPYC).", "RPBE single point in our DFT code, with a search for lower electronic states, 3 runs (160 to 164 atoms): 190 to 317 s each on 16 vCPUs (AMD EPYC, AMD EPYC 9755).", "HSE06-D3(BJ) single point in our DFT code, with a search for lower electronic states, 3 runs (160 to 164 atoms): 40 to 46 s each on one H100.", "ωB97M-V single point in our DFT code, with a search for lower electronic states, 3 runs (160 to 164 atoms): 109 to 128 s each on one H100.", "r²SCAN+rVV10 force constants by finite differences in our DFT code, 3 runs (160 to 164 atoms): 1,217 to 1,923 s each on 16 vCPUs (AMD EPYC, Intel Xeon).", "r²SCAN+rVV10 force constants by finite differences in our DFT code, 2 runs (2 to 4 atoms): 28 to 39 s each on 8 vCPUs (AMD EPYC, AMD EPYC 9755).", "r²SCAN+rVV10 search for saddles and their ends in our DFT code, with the learned potential PET-MAD choosing the steps (164 atoms): 12,372 s on 16 vCPUs (AMD EPYC)."]}